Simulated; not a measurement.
{"layers_of": "C", "formula": "C", "series": "Only the coverage changes.", "face": "Ir(211)", "about": "Part of a network of reactions for the thermal atomic layer deposition of Ir on itself. The slab was cut from the crystal at rev-vdW-DF2's lattice (a = 3.859 Å), and is 8.5 Å thick, with its lowest 50% of atoms held. It has (111) terraces three atoms wide, between (100) steps. In rev-vdW-DF2's tests of this slab with Cl, CO and an adatom, a finer k-mesh than the energies' moved an energy of adsorption by up to 0.008 eV (0.4%), a wider cell (where the site was the same) by 0.009 eV (0.5%), and more held layers by 0.02 eV (1.2%), where the percentages are of those energies' mean size.", "method": "Plane-wave PAW DFT in our DFT code. rev-vdW-DF2 made the structures and vibrations, from starts that learned potentials proposed, and r²SCAN+rVV10, optB88-vdW and RPBE are single points on those structures. optB88-vdW is close kin to rev-vdW-DF2, so their agreement shows little. RPBE has no dispersion, so it binds large fragments too weakly, to the slab and to each other. A star marks what is adsorbed. Energies are electronic, with no zero-point energy unless they say so. PET-MAD ran with D3 dispersion. The slab is Ir72, with its lowest 36 atoms held, in a cell of 1.09 nm² by 25 Å, with a dipole correction. Its k-mesh is 2×2 shifted for structures and 3×3 shifted for energies, which are extrapolated from a Gaussian smearing of 0.2 eV. Each energy had a search for lower electronic states. rev-vdW-DF2's also tested for a magnet, and the other methods have spin only where it found one. Each layer is the lowest that was found with every copy whole and touching the slab, and with no atom of the slab over about 1.8 Å from its site. It has to repeat with the cell, so an order that doesn't fit is missed. Copies may not come within bonding distance, of about 1.25 single bonds, except by metal, Si or B atoms, or as bare P. Nothing here tests a layer against breaking up, or against a compound of the film.", "known_errors": ["Against 9 binding energies of H, O and small molecules on Ru, Rh and Ir, derived from measurements, the mean absolute error was 0.33 eV (29% of the mean size) in rev-vdW-DF2, 0.49 (43%) in r²SCAN+rVV10, 0.33 (29%) in optB88-vdW and 0.29 (25%) in RPBE. In rev-vdW-DF2, all of them were too strong. RPBE's error is mostly that of NH₃ and two alkanes, which it binds too weakly or not at all. In rev-vdW-DF2, 7 differences between them of over 0.2 eV (0.61 on average) were 25% off, and 100% had the right sign. So rev-vdW-DF2 missed our pass mark (0.2 eV and 25%, with differences under 50% off and 85% right in sign). Trends between faces are barely tested. No measured case had a halogen, a precursor or a large ligand, or was on Mo or a compound.", "Against the 7 densest layers seen in vacuum on Ru and Rh, the mean absolute error was 0.10 of a layer (17% of the mean size) in rev-vdW-DF2, 0.14 (23%) in r²SCAN+rVV10, 0.10 (17%) in optB88-vdW and 0.08 (14%) in RPBE. Ours end where one more molecule binds by under 30 kT, partly at assumed temperatures, and Cl's and Br's were 56% and 31% too dense in rev-vdW-DF2, though slow sticking may limit the measured ones. Against 2 measured falls of binding with coverage on Ru, the mean absolute error was 0.18 eV (41% of the mean size) in rev-vdW-DF2, 0.15 (34%) in r²SCAN+rVV10, 0.18 (40%) in optB88-vdW and 0.07 (16%) in RPBE. So rev-vdW-DF2 met our pass mark (20% in the layers, and 0.2 eV and 50% in the falls). No measured case was of a large ligand, or on Mo or a compound.", "For 42 random fragments and faces, a search twice as long from another seed differed by 0.010 eV a copy on average over 216 counts (4% of their mean change with coverage), and 0.24 at worst, where no atom of the slab had moved by over 0.8 Å. Where one had, it was 0.037 eV a copy on average over 69 counts (11% of their mean change with coverage), and 0.23 at worst.", "In 54 random cases with no spin in the narrower cells, VASP's r²SCAN+rVV10 gave the changes in a copy's mean energy with coverage within 0.011 eV of this program's on average (2.4% of their mean size), and 0.05 eV at worst."], "search": "At each count the learned potential PET-MAD began 64 to 128 relaxations, of ordered and random arrangements and of changes to the lowest. Another learned potential also ranked the lowest, with short anneals. DFT relaxed up to 4 of each count, and a lower one may exist.", "reaction": "CH4(g) → C* + 2 H2(g)", "how_to_read": "A further copy's energy is the mean for those added since the row before. Structures have z from the clean slab's highest atom. Only the last listed copy vibrates, with everything else still, and it needn't be a typical one.", "clean_face_in_rev-vdW-DF2": {"sides_Å": [[10.57, 0.0], [-2.11, 10.35]], "repeats_of_its_smallest_cell": 6, "work_function_eV": 5.53, "highest_atoms_Å": "Ir 5.99 0.87 -2.24; Ir 5.99 9.50 -2.24; Ir 3.88 2.59 -2.25; Ir 8.11 7.77 -2.24; Ir -0.35 6.05 -2.25; Ir 1.77 4.32 -2.24; Ir 0.00 8.63 -1.35; Ir 2.11 6.90 -1.35; Ir 0.00 0.00 -1.35; Ir 4.23 5.18 -1.35; Ir 6.34 3.45 -1.35; Ir 8.45 1.72 -1.35; Ir 2.45 9.48 -0.72; Ir 4.57 7.75 -0.72; Ir 2.45 0.85 -0.72; Ir 6.68 6.03 -0.72; Ir 8.79 4.30 -0.72; Ir 0.34 2.57 -0.72; Ir 4.87 1.65 0.00; Ir 6.98 -0.08 0.00; Ir 2.76 3.38 0.00; Ir 6.98 8.55 0.00; Ir -1.47 6.83 0.00; Ir 0.64 5.10 0.00"}, "layers": [{"copies": 1, "per_nm²": 0.9, "each_further_copy_eV": {"rev-vdW-DF2": 1.27, "r²SCAN+rVV10": 1.28, "optB88-vdW": 1.32, "RPBE": 1.58, "range": "0.31 eV, 23% of their mean size (0.05 eV without RPBE)", "signs": "agree"}, "in_rev-vdW-DF2": {"copies_by_their_bonds": {"C to 3 Ir": 1}, "bonds_to_the_slab_Å": {"C–Ir": "1.92 to 1.97"}, "mean_bader_charge_e": -0.49, "work_function_eV": 5.62, "largest_move_of_a_slab_atom_Å": 0.18, "the_last_copy's_wavenumbers_cm-1": "512 574 577", "structure_Å": "C 5.36 0.09 0.74"}}, {"copies": 4, "per_nm²": 3.7, "each_further_copy_eV": {"rev-vdW-DF2": 1.49, "r²SCAN+rVV10": 1.53, "optB88-vdW": 1.61, "RPBE": 1.83, "range": "0.34 eV, 21% of their mean size (0.12 eV without RPBE)", "signs": "agree"}, "mean_of_all_copies_eV": {"rev-vdW-DF2": 1.44, "r²SCAN+rVV10": 1.47, "optB88-vdW": 1.54, "RPBE": 1.77}, "in_rev-vdW-DF2": {"copies_by_their_bonds": {"C to 4 Ir": 2, "C to 3 Ir": 2}, "bonds_to_the_slab_Å": {"C–Ir": "1.91 to 2.08"}, "to_the_nearest_other_copy_Å": "3.93", "mean_bader_charge_e": -0.52, "work_function_eV": 5.75, "largest_move_of_a_slab_atom_Å": 0.22, "the_last_copy_is_bonded": "C to 3 Ir", "the_last_copy's_wavenumbers_cm-1": "462 560 604", "structure_Å": "C 6.88 2.05 -0.01; C 0.54 7.23 0.00; C 5.44 8.63 0.85; C 1.21 3.45 0.85"}}, {"copies": 6, "per_nm²": 5.5, "each_further_copy_eV": {"rev-vdW-DF2": 1.92, "r²SCAN+rVV10": 2.0, "optB88-vdW": 2.02, "RPBE": 2.23, "range": "0.31 eV, 15% of their mean size (0.10 eV without RPBE)", "signs": "agree"}, "mean_of_all_copies_eV": {"rev-vdW-DF2": 1.6, "r²SCAN+rVV10": 1.65, "optB88-vdW": 1.7, "RPBE": 1.92}, "in_rev-vdW-DF2": {"copies_by_their_bonds": {"C to 3 Ir": 3, "C to 4 Ir": 3}, "bonds_to_the_slab_Å": {"C–Ir": "1.95 to 2.06"}, "to_the_nearest_other_copy_Å": "3.90", "mean_bader_charge_e": -0.52, "work_function_eV": 5.8, "largest_move_of_a_slab_atom_Å": 0.14, "the_last_copy_is_bonded": "C to 4 Ir", "the_last_copy's_wavenumbers_cm-1": "410 467 501", "structure_Å": "C 3.21 10.40 0.96; C 7.44 6.95 0.96; C 4.86 3.80 0.01; C 1.10 3.50 0.96; C 0.63 7.25 0.01; C 9.09 0.34 0.01"}}, {"copies": 7, "per_nm²": 6.4, "each_further_copy_eV": {"rev-vdW-DF2": 2.38, "r²SCAN+rVV10": 2.53, "optB88-vdW": 2.4, "RPBE": 2.71, "range": "0.33 eV, 13% of their mean size (0.15 eV without RPBE)", "signs": "agree"}, "mean_of_all_copies_eV": {"rev-vdW-DF2": 1.71, "r²SCAN+rVV10": 1.77, "optB88-vdW": 1.8, "RPBE": 2.03}, "in_rev-vdW-DF2": {"copies_by_their_bonds": {"C to 3 Ir": 4, "C to 4 Ir": 3}, "bonds_to_the_slab_Å": {"C–Ir": "1.91 to 2.16"}, "to_the_nearest_other_copy_Å": "2.94 to 3.89", "mean_bader_charge_e": -0.49, "work_function_eV": 5.86, "largest_move_of_a_slab_atom_Å": 0.28, "the_last_copy_is_bonded": "C to 3 Ir", "the_last_copy's_wavenumbers_cm-1": "415 498 599", "structure_Å": "C 5.09 8.69 0.88; C 4.86 3.69 -0.04; C 9.07 0.40 -0.10; C 0.64 7.25 0.01; C 1.08 3.51 0.98; C 7.48 6.84 0.98; C 3.71 0.30 0.75"}}, {"copies": 10, "per_nm²": 9.1, "mean_of_all_copies_eV": {"rev-vdW-DF2": 1.83, "r²SCAN+rVV10": 1.92, "optB88-vdW": 1.84, "RPBE": 2.13}, "in_rev-vdW-DF2": {"copies_by_their_bonds": {"C to 3 Ir": 5, "C to 4 Ir": 4, "C to 5 Ir": 1}, "bonds_to_the_slab_Å": {"C–Ir": "1.85 to 2.15"}, "to_the_nearest_other_copy_Å": "2.82 to 3.43", "copies_under_a_slab_atom": 2, "mean_bader_charge_e": -0.5, "work_function_eV": 5.55, "largest_move_of_a_slab_atom_Å": 1.7, "the_last_copy_is_bonded": "C to 5 Ir", "the_last_copy's_wavenumbers_cm-1": "362 608 677", "structure_Å": "C 3.19 2.31 1.15; C 0.67 9.36 0.26; C 9.08 3.58 -0.25; C 7.98 7.07 0.51; C 0.18 6.55 1.08; C 4.98 8.87 1.01; C 3.32 6.03 0.85; C 5.54 4.50 0.06; C 1.23 1.56 -1.01; C 8.74 0.19 -0.56"}}, {"copies": 12, "per_nm²": 11.0, "mean_of_all_copies_eV": {"rev-vdW-DF2": 1.81, "r²SCAN+rVV10": 1.91, "optB88-vdW": 1.88, "RPBE": 2.16}, "in_rev-vdW-DF2": {"copies_by_their_bonds": {"C to 4 Ir": 12}, "bonds_to_the_slab_Å": {"C–Ir": "2.00 to 2.06"}, "to_the_nearest_other_copy_Å": "2.73", "mean_bader_charge_e": -0.52, "work_function_eV": 5.52, "largest_move_of_a_slab_atom_Å": 1.54, "the_last_copy's_wavenumbers_cm-1": "351 568 623", "structure_Å": "C 6.44 7.88 0.49; C 0.10 4.43 0.49; C 4.32 0.98 0.49; C 7.56 2.79 0.13; C -0.89 9.70 0.13; C 3.34 6.24 0.13; C 9.68 1.07 0.13; C 1.22 7.97 0.13; C 5.45 4.52 0.13; C 8.55 6.16 0.49; C 2.21 2.71 0.49; C 6.44 -0.74 0.49"}}, {"copies": 14, "per_nm²": 12.8, "mean_of_all_copies_eV": {"rev-vdW-DF2": 2.04, "r²SCAN+rVV10": 2.16, "optB88-vdW": 2.06, "RPBE": 2.36}, "in_rev-vdW-DF2": {"copies_by_their_bonds": {"C to 4 Ir": 7, "C to 3 Ir": 4, "C to 5 Ir": 2, "C to 2 Ir": 1}, "bonds_to_the_slab_Å": {"C–Ir": "1.84 to 2.22"}, "to_the_nearest_other_copy_Å": "2.47 to 2.85", "copies_under_a_slab_atom": 5, "mean_bader_charge_e": -0.47, "work_function_eV": 5.58, "largest_move_of_a_slab_atom_Å": 1.72, "the_last_copy_is_bonded": "C to 3 Ir", "the_last_copy's_wavenumbers_cm-1": "314 419 927", "structure_Å": "C 9.71 3.36 -0.88; C 8.38 8.56 1.90; C 2.58 7.60 0.41; C 7.13 4.04 0.28; C 0.60 9.34 0.33; C 1.18 1.74 -0.92; C 4.75 5.60 0.27; C 5.25 8.80 1.05; C 4.17 1.88 0.99; C 8.86 0.08 -0.53; C 5.94 0.56 -0.12; C 8.27 7.00 -0.36; C -0.55 5.98 1.48; C 2.26 4.59 1.17"}}, {"copies": 16, "per_nm²": 14.6, "mean_of_all_copies_eV": {"rev-vdW-DF2": 2.16, "r²SCAN+rVV10": 2.29, "optB88-vdW": 2.18, "RPBE": 2.47}, "in_rev-vdW-DF2": {"copies_by_their_bonds": {"C to 4 Ir": 6, "C to 3 Ir": 5, "C to 2 Ir": 2, "C to 5 Ir": 2, "C to 6 Ir": 1}, "bonds_to_the_slab_Å": {"C–Ir": "1.80 to 2.33"}, "to_the_nearest_other_copy_Å": "2.63 to 3.02", "copies_under_a_slab_atom": 4, "mean_bader_charge_e": -0.47, "work_function_eV": 5.82, "largest_move_of_a_slab_atom_Å": 1.77, "the_last_copy_is_bonded": "C to 5 Ir", "the_last_copy's_wavenumbers_cm-1": "405 579 617", "structure_Å": "C 6.70 1.42 1.96; C 2.36 4.95 -0.55; C 0.54 9.47 0.32; C 4.81 5.78 0.54; C 6.95 4.11 0.28; C 9.94 2.98 -0.20; C 2.55 7.51 0.44; C 5.59 8.69 1.25; C 8.81 8.16 2.14; C 8.91 0.09 -0.49; C -0.46 5.99 -0.02; C 7.54 7.58 -0.29; C 1.37 1.41 -0.86; C 3.75 2.39 1.31; C 1.71 4.29 1.98; C 5.44 0.73 -0.32"}}, {"copies": 18, "per_nm²": 16.4, "mean_of_all_copies_eV": {"rev-vdW-DF2": 2.26, "r²SCAN+rVV10": 2.4, "optB88-vdW": 2.29, "RPBE": 2.6}, "in_rev-vdW-DF2": {"copies_by_their_bonds": {"C to 3 Ir": 8, "C to 5 Ir": 6, "C to 4 Ir": 4}, "bonds_to_the_slab_Å": {"C–Ir": "1.89 to 2.23"}, "to_the_nearest_other_copy_Å": "2.48 to 2.86", "copies_under_a_slab_atom": 7, "mean_bader_charge_e": -0.47, "work_function_eV": 5.77, "largest_move_of_a_slab_atom_Å": 1.58, "the_last_copy_is_bonded": "C to 4 Ir", "the_last_copy's_wavenumbers_cm-1": "436 562 652", "structure_Å": "C 1.40 1.47 -1.01; C 6.95 4.16 0.68; C 6.67 10.24 -0.59; C 6.68 1.66 -0.61; C -0.77 5.48 1.32; C 1.47 3.88 1.26; C 0.27 6.89 -0.61; C 2.37 5.22 -0.61; C 5.81 0.70 1.76; C 8.75 8.56 -0.61; C 5.65 9.15 1.57; C 7.65 7.20 1.24; C 4.52 3.50 -0.63; C 3.74 2.57 1.84; C 1.08 10.14 -0.16; C 4.81 6.07 0.62; C 3.10 8.28 -0.13; C 7.00 12.75 0.72"}}, {"copies": 19, "per_nm²": 17.4, "mean_of_all_copies_eV": {"rev-vdW-DF2": 2.33, "r²SCAN+rVV10": 2.47, "optB88-vdW": 2.35, "RPBE": 2.65}, "in_rev-vdW-DF2": {"copies_by_their_bonds": {"C to 3 Ir": 7, "C to 4 Ir": 6, "C to 5 Ir": 4, "C to 2 Ir": 2}, "bonds_to_the_slab_Å": {"C–Ir": "1.85 to 2.48"}, "to_the_nearest_other_copy_Å": "2.29 to 2.85", "copies_under_a_slab_atom": 7, "mean_bader_charge_e": -0.47, "work_function_eV": 5.83, "largest_move_of_a_slab_atom_Å": 1.66, "the_last_copy_is_bonded": "C to 3 Ir", "the_last_copy's_wavenumbers_cm-1": "325 452 867", "structure_Å": "C 3.19 8.28 -0.22; C 4.93 5.95 0.48; C -1.55 8.71 2.59; C 8.69 8.68 -0.65; C 9.09 2.20 0.98; C 6.75 1.62 -0.71; C 1.13 10.10 -0.22; C 7.04 4.04 0.59; C 1.38 1.59 -0.97; C -0.73 5.39 1.81; C 4.68 3.49 2.15; C 2.39 5.14 -0.67; C 0.27 6.83 -0.54; C 4.29 2.97 -0.20; C 1.58 3.62 1.32; C 5.95 0.53 1.77; C 5.86 8.92 1.39; C 8.67 0.10 -0.83; C 7.93 7.05 0.76"}}], "denser_layers": "With 20 copies PET-MAD's relaxations left no such layer: two copies came within bonding distance (29 starts); one of the slab's atoms left its site (3 starts). DFT didn't try that count. So the last row is where the search ended, and a real layer may saturate before or after it.", "unevenness": "In rev-vdW-DF2 these counts lie above patches of a thinner and a denser layer: 7 (0.35 eV a cell), 10 (0.59 eV a cell), 14 (0.45 eV a cell). Either the copies gather into islands, or the denser layer rebuilds the face, or the cell or the search missed a lower arrangement.", "lower_structures": ["In rev-vdW-DF2, with 14 in the cell, a start in which one of the slab's atoms left its site ended 0.10 eV a cell lower, so that layer is at best metastable."], "whether_the_methods_agree_on_further_copies": {"margin_eV": 0.05, "on_each_member's_sign": {"agree": 4, "disagree": 0}, "on_each_pair's_order": {"agree": 6, "disagree": 0}}, "doubts": ["Some of these results are doubtful; see the notes after them."], "notes_on_the_results": {"doubts": ["With 10, 12, 14, 16, 18, 19 in the cell, atoms of the slab move by up to 1.8 Å, which the listed structures don't show. So those energies include a lifting of atoms or a rebuilding of the face, which wasn't searched for itself. They can lie several eV a cell above the lowest, so no further copy's energy is listed between such a row and the next."]}, "run_times": ["a search for a fragment's layers with the learned potential PET-MAD (96 atoms): 3,859 s on 16 vCPUs (AMD EPYC).", "anneals by molecular dynamics, and relaxations with a learned potential, and not DFT, 10 runs (73 to 91 atoms): 42 to 100 s each on one shared H100.", "relaxations with a learned potential, and not DFT, 10 runs (73 to 91 atoms): 1 to 3 s each on one shared H100.", "rev-vdW-DF2 relaxation of a slab in our DFT code, 41 runs (72 to 91 atoms): 37 to 416 s each on 16 vCPUs (AMD EPYC, Intel Xeon).", "rev-vdW-DF2 single point on a slab in our DFT code, with a search for lower electronic states, 12 runs (72 to 91 atoms): 23 to 661 s each on 16 vCPUs (AMD EPYC, Intel Xeon).", "r²SCAN+rVV10 single point on a slab in our DFT code, with a search for lower electronic states, 11 runs (72 to 91 atoms): 120 to 351 s each on 16 vCPUs (AMD EPYC).", "optB88-vdW single point on a slab in our DFT code, with a search for lower electronic states, 11 runs (72 to 91 atoms): 48 to 111 s each on 16 vCPUs (AMD EPYC).", "RPBE single point on a slab in our DFT code, with a search for lower electronic states, 11 runs (72 to 91 atoms): 37 to 81 s each on 16 vCPUs (AMD EPYC).", "rev-vdW-DF2 force constants of an adsorbate by finite differences in our DFT code, 10 runs (73 to 91 atoms): 92 to 328 s each on 16 vCPUs (AMD EPYC, Intel Xeon)."]}